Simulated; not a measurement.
{"formula": "In2NpCl3F3", "space_group": "Amm2", "property": "band gap", "method": {"name": "HSE06, without phonons or spin–orbit coupling", "program": "dft", "known_error": "We have no test on such magnets, and in our tests on four magnetic dioxides of actinides HSE06 missed the measured gap by 0.3 eV on average."}, "notes": ["The least direct gap is taken within one spin.", "Spin–orbit coupling, which is left out, splits the 5f bands of neptunium, and may change this gap markedly.", "HSE06 with spin–orbit coupling isn't set up here for magnets.", "Coordinates of k are in the reciprocal axes of the conventional cell.", "The remaining notes are on the crystal's structure and ground state.", "A partly filled 5f shell has several states in r²SCAN, and a calculation can end in one that is up to 0.1 eV per atom above the lowest, with another gap and another ranking of the magnetic orders. An order of the 5f electrons can distort a crystal far more here than it really does: in our tests it strained a cubic one by 3.5%.", "The ground state's moments on neptunium are the spins alone, without the orbital moments that spin–orbit coupling brings. The real moments on neptunium, and their order, may be quite different, or they may vanish.", "r²SCAN puts the filled 5f levels of neptunium too high and the empty ones too low, so the real gap may be much wider than r²SCAN's, as it was by 1.5 to 2 eV in our tests of three dioxides. Spin–orbit coupling, which is left out, splits the 5f bands of neptunium, and may change the band gap markedly.", "r²SCAN can choose the wrong magnetic order, or give one to a crystal that really has none."], "caution": "The crystal's structure or ground state is in some doubt; see the notes after the results.", "values": {"band_gap_eV": 1.12, "gap_type": "indirect", "valence_top_at": "zone-boundary point k = (0.5, 0, 0)", "conduction_bottom_at": "zone-boundary point k = (0.5, 1, 0)", "least_direct_gap_eV": 1.16, "least_direct_gap_at": "zone-boundary point k = (0.5, 0, 0)", "band_gap_with_spin_orbit_eV": null}, "structure": {"cell": {"a": 3.653, "b": 15.259, "c": 7.171}, "sites": [["In", "4d", 0, 0.1565, 0], ["Np", "2b", 0.5, 0, 0.4848], ["Cl", "2b", 0.5, 0, 0.0759], ["Cl", "4e", 0.5, 0.1601, 0.6645], ["F", "2a", 0, 0, 0.6837], ["F", "4d", 0, 0.0809, 0.3726]], "relaxed_in": "r²SCAN", "starting_structure": "a calculated one from the Alexandria database"}, "ground_state": {"method": "r²SCAN", "program": "dft", "energy_above_hull_meV_per_atom": 179, "band_gap_eV": 0.17, "magnetic_order": "ferromagnetic", "kind_of_order_is_decided_in_this_method": false}, "notes_on_the_results": {"notes": ["Both edges belong to the majority spin.", "The remaining notes are on the crystal's structure and ground state.", "The crystal's relaxation began in space group P-62m with 9 atoms in the primitive cell, and didn't keep that symmetry.", "The magnetic order is undecided, since the lowest states are too close to rank with confidence."]}, "run_times": {"this_property": ["HSE06 single point with band energies, 2 runs (9 atoms, 32 k-points, bands at 5 k-points, spin-polarised): 5.0 to 5.9 min each on 16 vCPUs.", "PBEsol+U single point, 3 runs (9 atoms, 12 k-points, spin-polarised): 10 to 69 s each on 4 vCPUs (Intel Xeon), summing to 1.8 min.", "PBEsol+U search for the lowest filling of the orbitals (9 atoms, 12 k-points, spin-polarised, light settings): 2.6 min on 4 vCPUs (Intel Xeon).", "Together these used 3.2 vCPU-hours."]}}